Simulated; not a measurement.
{"formula": "Al2SbAs", "space_group": "I-42d", "property": "surface energy and band edges", "of": {"face": "(0 0 1)", "termination": "half a plane of Al, with SbAs at 1.47 Å beneath it as cut"}, "method": {"name": "r²SCAN+rVV10 on a slab, with HSE06 for the band edges that are marked so", "program": "dft", "known_error": "In our tests on ten faces, ionisation energies were on average 0.4 eV off in HSE06 and 0.8 in r²SCAN, and up to 1.1 and 1.7 too low (MgO), and seven faces' affinities 0.3 and 0.4 eV off on average, and up to 0.9 and 1.2; the surface energy is untested."}, "notes": ["The band edges are the crystal's own, and leave out the face's states in the gap.", "The cut leaves half of one plane on each side, and a face that ends in a whole plane can have very different values.", "The cut breaks 5.7 Al–As (2.47 Å) and 5.7 Al–Sb (2.65 Å) bonds per nm², for the two new faces together.", "The slab is bare and stoichiometric. A learned potential (PET-OMat) chose its cut and starting positions, from which r²SCAN+rVV10 relaxed it, with its middle held. A reconstruction may have been missed.", "The remaining notes are on the crystal's structure and ground state.", "The gap in r²SCAN+rVV10 is typically 20 to 30% too narrow, by our tests.", "With spin–orbit coupling a gap in r²SCAN+rVV10 is usually too narrow, so it needn't be nearer the real one than the gap without."], "caution": "Some of these results are doubtful; see the notes after them.", "structure": {"cell": {"a": 5.914, "c": 11.784}, "sites": [["Al", "8d", 0.2763, 0.25, 0.125], ["Sb", "4a", 0, 0, 0], ["As", "4b", 0, 0, 0.5]], "relaxed_in": "r²SCAN+rVV10", "starting_structure": "a calculated one from the Alexandria database", "slab": {"atoms": 32, "thickness_A": 23.6, "surface_cell": {"a": 5.91, "b": 5.91, "gamma": 90.0}}}, "values": {"surface_energy_J_per_m2": 1.11, "ionisation_energy_eV": 5.52, "electron_affinity_eV": 4.01, "ionisation_energy_hse06_eV": 5.66, "electron_affinity_hse06_eV": 3.83, "gap_at_face_eV": 1.08, "empty_surface_states_below_conduction_bottom_eV": 0.44, "tensile_surface_stress_averaged_over_directions_N_per_m": 0.2, "outer_atoms_move_out_from_slab_middle_A": {"Al": -1.66}}, "ground_state": {"method": "r²SCAN+rVV10", "program": "dft", "energy_above_hull_meV_per_atom": 18, "magnetic_order": "none"}, "notes_on_the_results": {"notes": ["Relaxing moves Al atoms by up to 1.7 Å, so the values are of a face that has rearranged, and may no longer end as it was cut.", "The values leave out spin–orbit coupling, which takes the crystal's gap from 1.52 to 1.38 eV, and can move both band edges."]}, "run_times": {"this_property": ["The learned potential PET-OMat, first guess at the structure, which DFT may not use (8 atoms): 15 s on 4 vCPUs (Intel Xeon).", "The learned potential PET-OMat, screening and relaxations of candidate slabs, 4 runs (at most 128 atoms): from 44 s (1 face) to 3.5 min (13 faces) on 16 vCPUs (Intel Xeon), summing to 6.1 min.", "r²SCAN+rVV10 relaxation in a fixed cell, 10 runs (cell with vacuum): from 15 s (24 atoms, 9 k-points, 4 steps) to 95 s (64 atoms, 8 k-points, 8 steps) on 16 vCPUs (AMD EPYC), summing to 8.9 min.", "r²SCAN+rVV10 single point, 8 runs: from 9 s (8 atoms, 54 k-points) to 37 s (24 atoms, 9 k-points, cell with vacuum) on 4 vCPUs (AMD EPYC), summing to 2.7 min.", "r²SCAN+rVV10 single point, 20 runs: from 13 s (24 atoms, 16 k-points, cell with vacuum) to 4.5 min (64 atoms, 50 k-points, cell with vacuum) on 16 vCPUs (AMD EPYC), summing to 20 min.", "r²SCAN+rVV10 single point with band energies, 5 runs (cell with vacuum): from 38 s (40 atoms, 9 k-points, bands at 20 k-points) to 2.4 min (64 atoms, 15 k-points, bands at 22 k-points) on 16 vCPUs (AMD EPYC), summing to 8.1 min.", "r²SCAN+rVV10 single point with band energies, 2 runs (8 atoms, bands at 1 k-point): 6 s (32 k-points) and 7 s (75 k-points) on 4 vCPUs (AMD EPYC).", "HSE06 single point with band energies (8 atoms, 75 k-points, bands at 2 k-points): 28 s on 16 vCPUs (AMD EPYC).", "HSE06 single point, 5 runs (cell with vacuum): from 2.3 min (24 atoms, 4 k-points) to 88 min (48 atoms, 6 k-points) on 16 vCPUs (AMD EPYC), summing to 2.7 h.", "Together these used 56 vCPU-hours.", "These runs were for 6 cuts of its faces together."]}}